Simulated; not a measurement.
{"material": "amorphous Zr₄₄La₂₂Si₂₀Hf₁₄ oxide", "nominal_atomic_percent": {"Hf": 4.84, "La": 7.61, "O": 65.4, "Si": 6.92, "Zr": 15.22}, "how_its_cells_were_made": "The learned potential PET-MAD-S 1.6 cooled 6 melts of about 102 atoms (starting temperature 3400 to 4300 K) at 76 to 95 K/ps, with its pressure corrected to DFT's, to 45% of their starting temperature, and then to 300 K in a few ps. VASP, in r²SCAN+rVV10 without spin, then relaxed each glass's atoms and volume at 0 K. Springs kept the hot anions from pairing. So fast a quench leaves more disorder than a real glass has, and the composition may really crystallise or unmix.", "cells": 6, "density": {"method": "The volume that VASP's r²SCAN+rVV10 gave after the learned potential's quench.", "known_error": "It was 4% from the measured density (root mean square) in 45 oxide glasses and dense films.", "g_per_cm3": 5.67}, "thermal_conductivity": {"method": "Calculated by the harmonic theory of Allen and Feldman, in r²SCAN+rVV10 without spin, by our plane-wave PAW DFT code. That relaxed each cell's atoms again at its volume, to 0.003 eV/Å, and found its force constants by perturbation theory, at 500 eV and Γ. They were interpolated to 4×4×4 wavevectors, with the long-ranged forces of the Born charges. A mode's diffusivity sums its couplings to the others by the heat flux, and we gave that sum's delta function a Gaussian's standard deviation of 1.1 to 1.2 meV, which is four spacings of the lower half of the modes. The modes have Bose–Einstein statistics, and the structure is frozen at every temperature. Anharmonicity, the long free paths of sound waves, any electrons' heat and a film's interfaces are left out.", "known_error": "It usually reads low, and it failed its check on films. For about 55 bulk oxide glasses at room temperature, it gave a median 0.8 of the measured value, and 0.65 to 1.1 for eight in ten. About a quarter of those were measured as diffusivities, which we multiplied by our own heat capacities. For 19 oxide and nitride films the median was 0.8 too, but that range was 0.5 to 1.6, and it predicted the changes between one laboratory's films no better than assuming none. In–Zn and In–Ga–Zn oxides read 0.45 to 0.75, and no oxide of Hf or Zr could be checked. Other temperatures are nearly unchecked, and the cold values can be much lower still, as Si₃N₄'s was at 100 K.", "numerical_tests": "In tests on three to fourteen oxide cells each, other k-points, a higher cutoff or HSE06 moved the value at 300 K by under 2%. Twice the atoms moved Al₂O₃'s by 2%, and SiO₂'s by −1 ± 8%. VASP's force constants, with our own sum, agreed within 3% in two cells.", "cautions": ["Some of these results are doubtful; see the notes after them."], "at_300_k_w_per_m_k": 0.778, "its_standard_error_over_the_cells": 0.008, "by_cell_at_300_k_w_per_m_k": {"1": 0.751, "2": 0.803, "3": 0.785, "4": 0.788, "5": 0.76, "6": 0.781}, "thermal_diffusivity_at_300_k_mm2_per_s": 0.339, "by_temperature_w_per_m_k": {"100 K": 0.391, "150 K": 0.541, "200 K": 0.649, "250 K": 0.724, "300 K": 0.778, "400 K": 0.845, "500 K": 0.882, "600 K": 0.905}, "notes_on_the_results": {"cautions": ["In cells 1 and 4, some interpolated modes away from Γ are imaginary, and are left out."]}}, "minimum_thermal_conductivity": {"method": "Cahill and Pohl's formula, for comparison, with the speeds of sound from Voigt's averages of VASP's r²SCAN+rVV10 elastic constants. For those a learned potential proposed how the ions follow a strain.", "known_error": "For about 75 oxides and nitrides, the value at 300 K was a median 1.0 times the measured one, and 0.7 to 1.6 for eight in ten. Such cells' Young's moduli average about a fifth under the measured ones, so the speeds are probably a tenth low.", "longitudinal_and_transverse_speeds_km_per_s": [5.07, 2.59], "at_300_k_w_per_m_k": 0.91, "at_high_temperature_w_per_m_k": 1.0}, "thermodynamics": {"method": "Our harmonic sums over the same r²SCAN+rVV10 modes of our DFT code, at constant volume.", "known_error": "They weren't checked against measurements. They leave out anharmonicity, expansion, the glass transition and the configurational entropy.", "heat_capacity_j_per_g_k": {"100 K": 0.168, "150 K": 0.253, "200 K": 0.319, "250 K": 0.368, "300 K": 0.405, "400 K": 0.453, "500 K": 0.482, "600 K": 0.499}, "vibrational_entropy_at_300_k_j_per_k_and_mole_of_atoms": 19.5, "zero_point_energy_mev_per_atom": 71.8}, "vibrations": {"method": "Our sums over the same harmonic r²SCAN+rVV10 modes and Allen–Feldman diffusivities of our DFT code, with the cells pooled. A participation ratio is 1 where all atoms share a mode's energy equally.", "known_error": "They weren't checked against measurements. In four cells of various glasses, VASP's wavenumbers agreed within about 5 cm⁻¹ (root mean square). So small a cell describes the lowest band poorly, and overstates a localised mode's participation ratio.", "columns": ["per cent of the modes", "their mean diffusivity in mm²/s", "per cent of the conductivity at 300 K", "their mean participation ratio at Γ", "per cent of the infrared intensity at Γ, by the Born charges of every cell"], "by_wavenumber_per_cm": {"0 to 100": [8.8, 0.577, 20.1, 0.2, 1.1], "100 to 200": [18.0, 0.39, 26.8, 0.33, 6.3], "200 to 300": [16.9, 0.304, 18.2, 0.4, 15.0], "300 to 400": [14.4, 0.287, 13.1, 0.37, 21.7], "400 to 500": [13.1, 0.284, 10.3, 0.34, 18.9], "500 to 600": [11.0, 0.272, 7.0, 0.32, 12.2], "600 to 700": [5.8, 0.264, 2.9, 0.24, 5.0], "700 to 800": [3.4, 0.15, 0.8, 0.13, 3.2], "800 to 900": [3.7, 0.088, 0.4, 0.07, 6.2], "900 to 1000": [3.6, 0.121, 0.4, 0.08, 6.7], "1000 to 1100": [1.3, 0.13, 0.1, 0.05, 3.6], "1100 to 1200": [0.1, 0.008, 0.0, 0.02, 0.1]}}, "dielectric_response": {"method": "Perturbation theory in r²SCAN+rVV10 by our DFT code, on a shifted 2×2×2 mesh, with the ions' part from the harmonic modes at Γ. One soft mode can dominate that part in a cell, so these are medians over every cell.", "known_error": "These weren't themselves checked against measurements. In 356 oxide cells both constants were a median 2% above those of a method in VASP, whose static constant erred by about 25% against measured oxides. That one was 1.6 to 1.8 times too high for five of nine films with much La or Zr, and only 0.4 to 0.6 of the four highest measured constants, those of Nb₂O₅, SrTa₂O₆, LaLuO₃ and a bismuth borate.", "electronic_dielectric_constant": 4.03, "static_dielectric_constant": 18.8, "mean_born_charges_e": {"Hf": 4.76, "La": 4.23, "O": -2.36, "Si": 3.46, "Zr": 4.92}}, "run_times": ["r²SCAN+rVV10 relaxation, perturbation theory with a field and Allen–Feldman sums in our DFT code, 6 runs (96 to 104 atoms): 534 to 759 s each on 16 vCPUs (AMD EPYC)."]}